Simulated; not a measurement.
{"formula": "MnF3", "space_group": "Pm-3m", "property": "orbital make-up of the electronic states", "method": {"name": "r²SCAN+U (U = 1.7 eV on Mn), with Löwdin's projections of the states", "program": "our DFT code", "known_error": "In our tests on eleven compounds of Cr to Ni, VASP's U, which acts on other orbitals than our DFT code's, gave the d states 1 to 9 points more of the valence edge, in one made the lowest empty state another band's, and moved the d states' centre up by up to 0.4 eV and the anion's p down by up to 0.6 in the five where those were compared, while another choice of orbitals often changes a share by 10 to 60% of itself."}, "notes": ["Our DFT code projects the states on free atoms' orbitals, made orthogonal by Löwdin's method, and our own script averages over energy, so counts and shares are approximate.", "A shell's centre is the mean energy of the middle 80% of its filled states, over all its element's atoms, and its marks are the means around their 10% and 90% points. Its count includes its share of the bonds, so a formally empty shell has one too.", "What a shell has below the lowest energy that is counted, as in the 2s bands of N, O and F, is left out, so its count can be short.", "Energies are from the Fermi level, and states are counted down to −12 eV. A shell may have gaps between its marks, so its centre is a mean and needn't be a level. Weight in a distant band can pull a mark far out, and the centre too.", "The U lowers the filled states of the shell that it acts on and raises the empty ones, so these figures depend on its size.", "Densities of states are of both spins, and are converged to about 5%, except beside narrow peaks and in dips. Those at the Fermi level are averaged over about 0.1 eV, so beside a steep edge they take in its tail.", "The rest of the states lies in shells that aren't named, such as most elements' outer s, or in no orbital, as between the atoms. Most metals' empty p shells aren't projected on, so their neighbours' counts and shares take in part of that weight.", "The remaining notes are on the crystal's structure and ground state.", "r²SCAN+U can choose the wrong magnetic order, or give one to a crystal that really has none."], "caution": "The crystal's structure or ground state is in some doubt; see the notes after the results.", "structure": {"cell": {"a": 3.837}, "sites": [["Mn", "1a", 0, 0, 0], ["F", "3d", 0.5, 0, 0]], "relaxed_in": "r²SCAN+U (U = 1.7 eV on Mn)", "starting_structure": "a calculated one from the Open Quantum Materials Database"}, "values": {"filled_shells": {"Mn 3d": {"electrons_per_atom": 4.7, "centre_eV": -4.1, "lower_mark_eV": -6.8, "upper_mark_eV": -1.3}, "F 2p": {"electrons_per_atom": 5.6, "centre_eV": -4.49, "lower_mark_eV": -6.7, "upper_mark_eV": -2.8}}, "states_at_the_fermi_level_per_eV_per_atom": 0.13, "mean_states_per_eV_per_atom_in_ranges_from_the_fermi_level": {"−1.5 to 0 eV": 0.14, "−0.3 to 0 eV": 0.12, "0 to 0.3 eV": 0.14, "0 to 1.5 eV": 0.14}, "shares_at_the_fermi_level_percent": {"Mn 3d": 64, "F 2p": 31, "the rest": 5}, "states_at_the_fermi_level_per_eV_per_atom_of_its_element": {"Mn 3d": 0.32, "F 2p": 0.053}}, "ground_state": {"method": "r²SCAN+U", "program": "our DFT code", "energy_above_hull_meV_per_atom": 23, "magnetic_order": "ferromagnetic", "kind_of_order_is_decided_in_this_method": false}, "notes_on_the_results": {"notes": ["Within 1.5 eV of the Fermi level the density of states, per eV and atom and averaged over about 0.1 eV, is highest (0.19) at −1.05 eV. Within 1.5 eV of the Fermi level it is lowest (0.11) at −0.35 eV.", "The remaining notes are on the crystal's structure and ground state.", "The crystal's relaxation began in space group P321 with 12 atoms in the primitive cell, and ended within 0.03 Å of the higher symmetry of space group Pm-3m.", "The crystal lies 23 meV per atom above another structure of this formula, a measured one (COD 2310706) in space group C2/c.", "The Mn ions lie on a symmetry axis and, by a rough count from the net moment, may have their d level partly filled, and no run started from a Jahn–Teller distortion that alternates from ion to ion. So r²SCAN+U could have missed a gap that needs such a distortion, or an order of the orbitals or charges.", "The electrons with a U may settle in several states, and this is the lowest that a search found in this cell.", "The crystal comes out as a metal with its U, which suits insulators: a U favours moments, and an order of charges or orbitals that would open a gap can be missed."]}, "run_times": {"this_property": ["Our DFT code, r²SCAN+U single point with density of states (12 atoms, 384 k-points, 1,960-point k-mesh for the density of states, spin-polarised): 82 s on 16 vCPUs (Intel Xeon)."]}}